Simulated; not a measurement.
{"formula": "Ca3In2As4", "space_group": "Pnnm", "property": "point defect", "of": {"defect": "In on As's site", "site": ["As", "4g", 0.2289, 0.827, 0]}, "method": {"name": "DD-RSH-CAM supercell at one k-point, with the atoms held where r²SCAN+rVV10 left them after a search in PBEsol, and corrected for its size", "program": "VASP 6.6.1, with our DFT code for the band gap and the permittivities, our DFT code for the step to the valence-band top, and pydefect 0.10.1 for the correction", "known_error": "This sort of defect wasn't checked systematically, but donors' levels deeper than 0.1 eV were 0.4 eV from measured ones on average, and anion vacancies' 0.2 eV. Any check of this hybrid's levels against measurement, here or in the notes, used r²SCAN's step from the supercell's highest filled level to the valence-band top. None was repeated with the hybrid's own step, which is used here. That step is calculated in our DFT code, and is taken to be the same in VASP."}, "notes": ["Charges from +2 to −2 were calculated, in a supercell of 72 atoms whose images lie 10.9 Å apart. There, at one mean-value k-point, away from Γ, VASP relaxed 16 defect structures with PBEsol, and then, with r²SCAN+rVV10, the best at each charge that the defect held. A relaxation stops, often at its first step in the second functional, once it is predicted to gain under 4 meV more in the first or 8 meV in the second, and that gain is counted. One that runs out of steps may have up to 50 meV left. The size correction (after Kumagai and Oba) uses a static permittivity of 16 to 24 by axis. Of two sites it is on the one that is lowest at a charge of −2, by 0.90 eV in PBEsol. Its other charges were started only there, and on another site its levels may differ.", "Only the nearest neighbours are listed, so longer bonds may be left out."], "caution": "Some of these results are doubtful; see the notes after them.", "values": {"host_band_gap_eV": 0.95, "stable_charges": [0, -1], "further_charges_may_be_stable": true, "transition_levels": [{"charges": "0/-1", "above_valence_band_eV": 0.61, "below_conduction_band_eV": 0.34}]}, "structure": {"cell": {"a": 6.606, "b": 16.095, "c": 4.314}, "sites": [["Ca", "2a", 0, 0, 0], ["Ca", "4g", 0.2779, 0.1954, 0], ["In", "4g", 0.14, 0.4117, 0], ["As", "4g", 0.2289, 0.827, 0], ["As", "4g", 0.2576, 0.5708, 0]], "relaxed_in": "r²SCAN+rVV10", "starting_structure": "a calculated one from the Materials Project"}, "ground_state": {"method": "r²SCAN+rVV10", "program": "our DFT code", "energy_above_hull_meV_per_atom": 0, "magnetic_order": "none"}, "notes_on_the_results": {"notes": ["VASP then ran DD-RSH-CAM on four of the defect's structures and on the perfect cell, with the atoms held. Those are the states that were stable in r²SCAN or might become so, and the hybrid hasn't tested any other charge. The valence-band top is the perfect cell's highest level, moved by DD-RSH-CAM's own step from its k-point to the true top, and the gap of 0.9 eV is DD-RSH-CAM's by our DFT code. The step from the perfect cell's highest filled level to the valence-band top is 0.36 eV, by two DD-RSH-CAM runs in our DFT code on r²SCAN+rVV10's structures: the perfect supercell at its one k-point, and the crystal's own cell on a k-mesh. Having only one k-point shifts that level, usually downwards through the exact exchange, and counting the step from it cancels that error. DD-RSH-CAM's share of exact exchange falls from 100% at short range to 10% at long range, which is the inverse of the crystal's electronic permittivity, and is half way between at 0.4 Å.", "A charge of +1 isn't counted, since its last carriers may belong to the host, and stay near the defect only in so small a cell. But it may be a real state of the defect.", "As the Fermi level rises through the gap, the defect's charge seems to go from +1 to 0, then −1. (+1/0) isn't settled, and came out 0.02 eV above the valence-band top and 0.92 eV below the conduction-band bottom. (0/−1) lies 0.61 eV above the valence-band top and 0.34 eV below the conduction-band bottom.", "Counting from the valence-band top, the study from r²SCAN+rVV10's energies, in HSE06's gap of 0.9 eV, has (0/−1) at 0.46 eV. That puts (0/−1) 0.41 eV below HSE06's conduction-band bottom.", "At a charge of −1, with one unpaired electron and 45% of the atoms' spin on one In, it has 2 In at 2.78 Å and 5 Ca at 3.03 to 3.48 Å, where As had 2 In at 2.69 Å and 5 Ca at 3.02 to 3.37 Å. At a charge of 0, it has 2 In at 2.79 Å and 5 Ca at 3.09 to 3.70 Å, where As had 2 In at 2.69 Å and 5 Ca at 3.02 to 3.37 Å, and lies 0.3 Å off the site. At a charge of +1, with one unpaired electron and 35% of the atoms' spin on one In, it has 2 In at 2.82 Å and 5 Ca at 3.16 to 3.72 Å, where As had 2 In at 2.69 Å and 5 Ca at 3.02 to 3.37 Å.", "The remaining notes are on the crystal's structure and ground state.", "Learned potentials relaxed some other structures of this formula and put them higher, and DFT didn't calculate them, so one may still be lower.", "At its size, the gap in r²SCAN+rVV10 is typically 20 to 40% too narrow, by our tests, and can be under half the real one."]}, "run_times": {"this_property": ["Our DFT code, r²SCAN DFPT permittivity and Born charges with their ground state (18 atoms, 84 k-points, further k-points of its own for the field's response): 2.5 min on 16 vCPUs (AMD EPYC).", "Our DFT code, RPA@r²SCAN dielectric matrix at one q-point with its ground state (18 atoms, 2 k-points, 1,913 empty bands, 150 eV screening cutoff): 2.8 min on 16 vCPUs (Intel Xeon).", "Our DFT code, DD-RSH-CAM single point (18 atoms, 32 k-points): 2.8 min on 32 vCPUs (Intel Xeon).", "Our DFT code, DD-RSH-CAM's screened stand-in single point with band energies (18 atoms, 32 k-points, bands at 1 k-point): 2.5 min on 32 vCPUs (Intel Xeon).", "Our DFT code, r²SCAN single point, 2 runs (18 atoms): 15 s (24 k-points) and 22 s (84 k-points) on 4 vCPUs (AMD EPYC).", "Our DFT code, r²SCAN single point with band energies (18 atoms, 48 k-points, bands at 90 k-points): 24 s on 16 vCPUs (AMD EPYC).", "Our DFT code, r²SCAN single point with band energies (18 atoms, 48 k-points, bands at 4 k-points): 20 s on 4 vCPUs (AMD EPYC).", "Our DFT code, HSE06 single point with band energies (18 atoms, 32 k-points, bands at 1 k-point): 1.9 min on 32 vCPUs (Intel Xeon).", "Our DFT code, r²SCAN single point with band energies (18 atoms, 64 k-points, bands at 4 k-points): 21 s on 4 vCPUs (AMD EPYC).", "Our DFT code, r²SCAN DFPT Γ-point phonons, permittivity and Born charges with their ground state (18 atoms, 84 k-points, further k-points of its own for the field's response): 8.8 min on 16 vCPUs (Intel Xeon).", "pydefect, finite-size charge corrections, 19 runs: 2 to 3 s each on 4 vCPUs, summing to 49 s.", "Our DFT code, DD-RSH-CAM single point of the perfect supercell for the step to the valence-band top (72 atoms, 1 k-point): 55 s on 16 vCPUs (Intel Xeon).", "Our DFT code, DD-RSH-CAM single point with band edges for the step to the valence-band top (18 atoms, 48 k-points): 66 s on 16 vCPUs (Intel Xeon).", "Its runs, timed or not, include those on the perfect crystal, and the semilocal search for the defect's structures."]}}